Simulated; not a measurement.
{"formula": "K3Sm2HoO6", "space_group": "C2/m", "property": "orbital make-up of the electronic states", "method": {"name": "r²SCAN, with Löwdin's projections of the states", "program": "our DFT code", "known_error": "In our tests on 61 crystals, our DFT code and VASP agreed within 0.05 eV on a centre and 1 point on a share nine times in ten, but another choice of orbitals often changes a share by 10 to 60% of itself, and typically moves a centre by 0.1 eV, or by 0.3 for an early metal's d and 0.7 for a metal's p."}, "notes": ["Our DFT code projects the states on free atoms' orbitals, made orthogonal by Löwdin's method, and our own script averages over energy, so counts and shares are approximate.", "A shell's centre is the mean energy of the middle 80% of its filled states, over all its element's atoms, and its marks are the means around their 10% and 90% points. Its count includes its share of the bonds, so a formally empty shell has one too.", "What a shell has below the lowest energy that is counted, as in the 2s bands of N, O and F, is left out, so its count can be short.", "Energies are from the valence-band top, and states are counted down to −12 eV, or −17 for K 3p. A shell may have gaps between its marks, so its centre is a mean and needn't be a level. Weight in a distant band can pull a mark far out, and the centre too.", "The shares of the highest filled and the lowest empty state are means over any states that are degenerate with them. Those within 0.3 eV can differ, since a flatter band nearby can outweigh that state.", "The rest of the states lies in shells that aren't named, such as most elements' outer s, or in no orbital, as between the atoms. Most metals' empty p shells aren't projected on, so their neighbours' counts and shares take in part of that weight.", "The d shells of Sm and Ho are wide enough to take in part of the neighbours' states, so their weight in the filled states can be too high.", "The remaining notes are on the crystal's structure and ground state.", "Sm and Ho are calculated as trivalent, with their 4f electrons held in the core, so those moments and levels are left out. Their PAW files are pslibrary's, regenerated with an added f projector that was set by agreement with VASP.", "Sm's empty 4f level may really lie below the conduction band, and narrow the gap.", "The gap in r²SCAN is usually too narrow, unless a real 4f level lies inside it."], "structure": {"cell": {"a": 6.089, "b": 10.548, "c": 6.535, "beta": 108.06}, "sites": [["K", "2a", 0, 0, 0], ["K", "4g", 0, 0.3348, 0], ["Sm", "4h", 0, 0.1667, 0.5], ["Ho", "2d", 0, 0.5, 0.5], ["O", "4i", 0.2378, 0, 0.6885], ["O", "8j", 0.2252, 0.3376, 0.6888]], "relaxed_in": "r²SCAN", "starting_structure": "a calculated one from the Alexandria database"}, "values": {"filled_shells": {"K 3p": {"electrons_per_atom": 6.0, "centre_eV": -12.19, "lower_mark_eV": -12.5, "upper_mark_eV": -12.0}, "Sm 5d": {"electrons_per_atom": 1.3, "centre_eV": -1.56, "lower_mark_eV": -2.2, "upper_mark_eV": -0.7}, "Ho 5d": {"electrons_per_atom": 1.2, "centre_eV": -1.52, "lower_mark_eV": -2.1, "upper_mark_eV": -0.7}, "O 2p": {"electrons_per_atom": 5.0, "centre_eV": -1.0, "lower_mark_eV": -2.0, "upper_mark_eV": -0.2}}, "shares_within_0.3_eV_of_the_valence_band_top_percent": {"O 2p": 95, "Sm 5d": 1, "the rest": 4}, "shares_within_0.3_eV_of_the_conduction_band_bottom_percent": {"Sm 5d": 50, "Ho 5d": 14, "O 2p": 8, "the rest": 28}, "shares_of_the_highest_filled_state_percent": {"O 2p": 98, "the rest": 2}, "shares_of_the_lowest_empty_state_percent": {"Sm 5d": 50, "Ho 5d": 15, "O 2p": 7, "the rest": 28}}, "ground_state": {"method": "r²SCAN", "program": "our DFT code", "energy_above_hull_meV_per_atom": 3, "magnetic_order_without_4f_moments": "none"}, "notes_on_the_results": {"notes": ["The highest energy at which K 3p holds most of the states is −11.96 eV, and the next band begins 9.30 eV above that."]}, "run_times": {"this_property": ["Our DFT code, r²SCAN single point with density of states (12 atoms, 100 k-points, 1,089-point k-mesh for the density of states): 41 s on 16 vCPUs (Intel Xeon)."]}}